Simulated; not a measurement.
{"formula": "BP", "space_group": "F-43m", "property": "the gap and the moments in a hybrid functional", "method": {"name": "a hybrid functional, starting from the crystal as relaxed in r²SCAN", "program": "dft", "settings": {"hybrid": "B3LYP"}, "run_in": "B3LYP", "as_run": ["The DFT code calculated the crystal as relaxed in r²SCAN, with no atom moved, in B3LYP, which has 20% exact exchange at every range, with parameters fitted to molecules."], "in_general": "Bands and any moments are made self-consistent in the hybrid from the ground state's magnetic order, with atoms held and without spin–orbit coupling. The less a crystal screens, the more exact exchange it needs. In our tests against 125 nonmagnetic solids' measured gaps, HSE06 was mostly nearer where PBE0 gave under 5 eV, which averaged 0.5 too wide. PBE0 was nearer above. Beyond 6.5 eV both fell short. The DFT code gives the levels and the moments, and our own scripts find the band edges among them."}, "notes": ["The DFT code calculated the crystal as relaxed in r²SCAN, with no atom moved, in B3LYP, which has 20% exact exchange at every range, with parameters fitted to molecules."], "values": {"band_gap_by_B3LYP_in_eV": 2.65}, "structure": {"cell": {"a": 4.537}, "sites": [["B", "4a", 0, 0, 0], ["P", "4c", 0.25, 0.25, 0.25]], "relaxed_in": "r²SCAN", "starting_structure": "a measured one from the Crystallography Open Database"}, "notes_on_the_results": {"notes": ["Band gap (B3LYP): 2.65 eV, indirect, from Γ to a point near k = (0.83, 0, 0). The least direct gap is 4.85 eV, at Γ. r²SCAN's own gap is 1.41 eV, and its least direct gap is 3.60 eV. Here k is in the reciprocal axes of the conventional cell."]}, "run_times": {"this_calculation": ["B3LYP single point with band energies (2 atoms, 9×9×9 k-mesh, bands at 3 k-points): 24 s on 16 vCPUs (AMD EPYC)."]}}